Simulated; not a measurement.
{"formula": "Ba3CoSb2O9", "space_group": "P-3m1", "property": "magnetic ground state among collinear orders", "method": {"name": "r²SCAN+U (U = 2.3 eV on Co)", "program": "dft", "known_error": "On oxides and halides with a U in our tests, it told rightly whether a magnet has a net moment or is an antiferromagnet in 158 of 184, missed measured ordered moments by 0.3 μB on average, and gave an order to 10 of 11 that really have none. Its competing phases and elements may have used any of our builds. Put on one zero, their energies agreed within 0.13 meV per atom in nine of ten, but about one magnetic run in fifty ended in another state."}, "notes": ["The moments are spins alone, and a site's is that within a sphere whose radius is about 0.4 of its atom's shortest bond.", "The values with spin–orbit coupling rest on a further run, with no atom moved and the spins started along c. All the others leave it out.", "In our tests on oxides, the gap in r²SCAN with a U missed measured ones by 0.5 eV on average, and was about as often too wide as too narrow."], "caution": "Some of these results are doubtful; see the notes after them.", "structure": {"cell": {"a": 5.777, "c": 7.121}, "sites": [["Ba", "1a", 0, 0, 0], ["Ba", "2d", "1/3", "2/3", 0.3447], ["Co", "1b", 0, 0, 0.5], ["Sb", "2d", "1/3", "2/3", 0.8283], ["O", "3e", 0.5, 0, 0], ["O", "6i", 0.1708, 0.8292, 0.6779]], "relaxed_in": "r²SCAN+U (U = 2.3 eV on Co)", "starting_structure": "a calculated one from the Alexandria database"}, "values": {"magnetic_order": "antiferromagnetic", "kind_of_order_is_decided_in_this_method": true, "net_moment_μB_per_formula_unit": 0.0, "site_moments_μB": {"Co": [2.63, -2.63]}, "with_spin_orbit": {"sizes_of_spin_moments_μB": {"Co": 2.63}}, "without_it_on_the_same_k_points": {"sizes_of_spin_moments_μB": {"Co": 2.63}}, "list_of_orders": [{"order": "the ground state's order (spins opposed in 2/3 of the Co–Co pairs at 5.78 Å and all at 7.12 Å)", "energy_meV_per_magnetic_atom": -10.8}, {"order": "spins opposed in 2/3 of the Co–Co pairs at 5.78 Å and none at 7.12 Å", "energy_meV_per_magnetic_atom": -10.3}, {"order": "spins opposed in none of the Co–Co pairs at 5.78 Å and all at 7.12 Å", "energy_meV_per_magnetic_atom": -1.4}, {"order": "parallel spins", "energy_meV_per_magnetic_atom": 0}]}, "measured": ["Measured on Ba3CoSb2O9 (P63/mmc): saturation moment per atom 0.1287 μB (single crystal, in a saturating field, in the basal plane, 1.3 K, pulsed-field magnetization above the 31.9 T saturation field).", "Measured on Ba3CoSb2O9 (P63/mmc): saturation moment per atom 0.1293 μB (single crystal, in a saturating field, along c, 1.3 K, pulsed-field magnetization above the 32.8 T saturation field)."], "ground_state": {"method": "r²SCAN+U", "program": "dft", "energy_above_hull_meV_per_atom": 0}, "notes_on_the_results": {"notes": ["By their coarse meshes of k-points, the list's energies can be several meV off.", "Spins are opposed in 2/3 of the Co–Co pairs at 5.78 Å and in all at 7.12 Å. The spins form alternating (011) layers, 4.1 Å apart.", "This is the lowest state found from five collinear starts. The list's distances and energies, per Co, are from rougher runs with fewer k-points, on the structure relaxed from parallel spins. With the full k-points, and relaxed only where that promised a gain, this state lies 10.8 meV per Co below parallel spins. Relaxing this order promised next to no gain, so its structure is the one to which the parallel start relaxed. The list leaves out the state without moments, which lies at +2320.", "The electrons with a U may settle in several states, and this is the lowest that a search found in this cell."]}}